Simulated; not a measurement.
{"formula": "NdScO3", "space_group": "Pnma", "property": "relaxed structure and ground state", "method": {"name": "LDA", "program": "our DFT code", "in_general": "The crystal is relaxed with density functional theory in our DFT code, a plane-wave PAW code, using LDA, the local density approximation, with spin. DFT starts from a learned potential's guess (PET-MAD or PET-OMat) where that lies near the starting structure, and from the starting structure too where the guess goes far. A few collinear magnetic orders are tried wherever a moment survives, and the relaxation keeps the starting symmetry unless such an order lowers it. All this is at 0 K, for perfectly ordered crystals, without zero-point energy, spin–orbit coupling, a Hubbard U or long-range dispersion forces.", "caveats": ["Holding 4f in the core can leave false steps in formation energy against La and Lu, which keep it in the valence. We haven't measured them in LDA. A frozen 4f shell overstates the lanthanides' contraction. In our r²SCAN tests against measured cells, insulators' volumes were typically 2% too large with Pr or Nd and 1 to 2% too small with Dy to Tm, against 0.5% too large with Y, La or Lu.", "Its PAW files were made for PBE, and in tests two programs' LDA formation energies typically differed by 0.01 eV per atom, and by 0.02 in oxides.", "Our PAW files hold the 4f electrons of Nd in the core, as those of a trivalent ion, so its 4f moments and levels are left out unless a method treats that shell by name."]}, "notes": ["Nd is calculated as trivalent, with its 4f electrons held in the core, so their moment and levels are left out. Its PAW file is pslibrary's, regenerated by Quantum ESPRESSO 7.5's atomic code with an added f projector that was set by agreement with VASP.", "Holding 4f in the core can leave false steps in formation energy against La and Lu, which keep it in the valence. We haven't measured them in LDA. A frozen 4f shell overstates the lanthanides' contraction. In our r²SCAN tests against measured cells, insulators' volumes were typically 2% too large with Pr or Nd and 1 to 2% too small with Dy to Tm, against 0.5% too large with Y, La or Lu."], "values": {"volume_Å3_per_atom": 12.41, "density_g_per_cm3": 6.35, "formation_energy_eV_per_atom": -3.836, "band_gap_eV": 4.37, "least_direct_gap_eV": 4.37, "magnetic_order_without_4f_moments": "none"}, "structure": {"cell": {"a": 5.724, "b": 7.889, "c": 5.497}, "sites": [["Nd", "4c", 0.0581, 0.25, 0.4841], ["Sc", "4a", 0, 0, 0], ["O", "4c", 0.4608, 0.25, 0.608], ["O", "8d", 0.2002, 0.5571, 0.6989]], "relaxed_in": "LDA", "starting_structure": "a measured one from the Crystallography Open Database", "before_relaxation": {"space_group": "Pnma", "cell": {"a": 5.777, "b": 8.007, "c": 5.581}, "sites": [["Nd", "4c", 0.0526, 0.25, 0.4872], ["Sc", "4a", 0, 0, 0], ["O", "4c", 0.4573, 0.25, 0.6056], ["O", "8d", 0.1961, 0.5573, 0.6983]]}}, "measured": ["Measured at an unlisted temperature: a = 5.777 Å, b = 8.007 Å and c = 5.581 Å (Liferovich and Mitchell, Journal of Solid State Chemistry 177, 2188, 2004; COD 1532827). The relaxed volume is 3.9% smaller. In the measured cell, the relaxed fractional coordinates put every atom within 0.04 Å of its measured place."], "notes_on_the_results": {"notes": ["Relaxed NdScO₃: space group Pnma, 20 atoms in the primitive cell, 12.41 Å³ per atom, 6.35 g/cm³", "Neighbours: Nd has 8 O at 2.31 to 2.81 Å [1 more O at 3.30 Å]. Sc has 6 O (2 at 2.06, 2 at 2.07 and 2 at 2.08 Å) [ScO₆ octahedron]. O1 has 2 Sc at 2.07 Å (144° apart) and 2 Nd at 2.31 and 2.40 Å. O2 has 2 Sc at 2.06 and 2.08 Å (146° apart) and 3 Nd (1 at 2.35, 1 at 2.59 and 1 at 2.81 Å). The shortest Nd–Sc distance is 3.21 Å, Nd–Nd 3.85 Å and Sc–Sc 3.94 Å.", "Formation energy: −3.836 eV per atom, from double hcp Nd (space group P6_3/mmc), hcp Sc (space group P6_3/mmc) and O₂ molecules.", "Magnetism: no moments survive from a start with parallel spins. Nd's 4f moment is left out, since its 4f electrons are held in the core.", "Band gap (LDA): 4.37 eV, direct, at Γ."]}, "run_times": {"this_calculation": ["The learned potential PET-OMat, first guess at the structure, which DFT may not use (20 atoms): 8 s on 4 vCPUs (AMD EPYC).", "Our DFT code, LDA single point, 2 runs (20 atoms): 15 s (150 k-points) and 24 s (36 k-points, spin-polarised) on 4 vCPUs.", "Our DFT code, LDA relaxation (20 atoms, 36 k-points, 6 steps): 40 s on 4 vCPUs (Intel Xeon).", "Our DFT code, LDA single point with band energies, 2 runs (20 atoms, 36 k-points): 7 s (bands at 10 k-points) and 17 s (bands at 70 k-points) on 4 vCPUs (AMD EPYC).", "Together these used 7.4 vCPU-minutes."]}}